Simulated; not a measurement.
{"formula": "TiCrMn", "space_group": "Amm2", "property": "electric field gradients and quadrupole couplings", "method": {"name": "r²SCAN", "program": "dft", "known_error": "In our tests on 74 crystals, none a known magnet or with a U, 83 quadrupole couplings lay typically 10% from the measured ones, but small ones can be far off, and in four salts with nearly degenerate d orbitals Fe's Mössbauer splittings were mostly 1.6 to 3 times too large."}, "notes": ["The gradients are for atoms at rest. Vzz is the tensor's principal value of largest size. A coupling is the size of eQVzz/h, for the isotope's tabulated quadrupole moment Q (Stone, IAEA, INDC(NDS)-0833, 2021). A site's number counts its element's sites in the structure's order.", "The gradients are those of the magnetic state, whose order, uneven filling of the orbitals or slight distortion can give a site a gradient or an asymmetry that the structure's symmetry forbids. Where it makes a site's atoms differ, the largest is given. An NQR line leaves out the hyperfine field of that order, which would split it.", "The remaining notes are on the crystal's structure and ground state.", "r²SCAN puts the magnetic metals Cr, Fe and Co too low in energy beside many of their compounds, so one that has been made can seem unstable, most of all where that element is among its competing phases.", "r²SCAN can give a metal moments that are too large, or that the real one lacks, and can choose the wrong order."], "caution": "The crystal's structure or ground state is in some doubt; see the notes after the results.", "values": {"sites": {"Ti1": {"Vzz_1e21_V_per_m2": -0.73, "asymmetry": 0.37, "isotope": "49Ti", "quadrupole_coupling_size_MHz": 4.38, "highest_NQR_line_MHz": 0.925}, "Ti2": {"Vzz_1e21_V_per_m2": -0.59, "asymmetry": 0.73, "isotope": "49Ti", "quadrupole_coupling_size_MHz": 3.51, "highest_NQR_line_MHz": 0.71}, "Cr1": {"Vzz_1e21_V_per_m2": -1.74, "asymmetry": 0.43, "isotope": "53Cr", "quadrupole_coupling_size_MHz": 6.31, "highest_NQR_line_MHz": 3.25}, "Cr2": {"Vzz_1e21_V_per_m2": -1.35, "asymmetry": 0.49, "isotope": "53Cr", "quadrupole_coupling_size_MHz": 4.89, "highest_NQR_line_MHz": 2.54}, "Mn1": {"Vzz_1e21_V_per_m2": -2.02, "asymmetry": 0.16, "Vzz_axis": "along c", "isotope": "55Mn", "quadrupole_coupling_size_MHz": 16.1, "highest_NQR_line_MHz": 4.82}, "Mn2": {"Vzz_1e21_V_per_m2": -1.93, "asymmetry": 0.13, "Vzz_axis": "along c", "isotope": "55Mn", "quadrupole_coupling_size_MHz": 15.4, "highest_NQR_line_MHz": 4.62}, "Mn3": {"Vzz_1e21_V_per_m2": -2.36, "asymmetry": 0.32, "Vzz_axis": "at 42° to its shortest bond (to Mn)", "isotope": "55Mn", "quadrupole_coupling_size_MHz": 18.8, "highest_NQR_line_MHz": 5.53}}}, "structure": {"cell": {"a": 7.786, "b": 4.933, "c": 8.542}, "sites": [["Ti", "4c", 0.1836, 0, 0], ["Ti", "4c", 0.313, 0, 0.3213], ["Cr", "4c", 0.2502, 0, 0.6613], ["Cr", "4d", 0, 0.2443, 0.2496], ["Mn", "2a", 0, 0, 0.4902], ["Mn", "2b", 0.5, 0, 0.8359], ["Mn", "4e", 0.5, 0.2466, 0.0755]], "relaxed_in": "r²SCAN", "starting_structure": "a calculated one from the Materials Project"}, "ground_state": {"method": "r²SCAN", "program": "dft", "energy_above_hull_meV_per_atom": 72, "magnetic_order": "antiferromagnetic"}, "notes_on_the_results": {"notes": ["By Löwdin's projections, Mn1's d orbitals hold 5.80 electrons, and dxy + dx²−y² − (dxz + dyz)/2 − dz² is −0.07, with z along the axis of Vzz; Mn2's d orbitals hold 5.79 electrons, and dxy + dx²−y² − (dxz + dyz)/2 − dz² is −0.06, with z along the axis of Vzz; Mn3's d orbitals hold 5.83 electrons, and dxy + dx²−y² − (dxz + dyz)/2 − dz² is −0.06, with z along the axis of Vzz. These counts move charge from anions to cations, so they compare only between sites with like neighbours, and to about 0.03 electron. A positive imbalance makes Vzz more positive, but uneven p orbitals, which aren't counted, often outweigh it.", "At Ti1, Ti2, Cr1 and Cr2, a coarser mesh of k-points may change the gradient by up to a quarter, or by 0.04 × 10²¹ V/m² where it is small.", "The remaining notes are on the crystal's structure and ground state.", "Against the structure on which the magnetic orders were first compared, the lowest one's relaxation strains the crystal by up to 3.4% and shifts atoms by up to 0.06 Å."]}, "run_times": {"this_property": ["r²SCAN single point with electric field gradients, 2 runs (24 atoms, spin-polarised): 2.0 min (280 k-points) and 3.7 min (600 k-points) on 16 vCPUs (AMD EPYC).", "r²SCAN single point (24 atoms, 300 k-points, spin-polarised): 2.7 min on 16 vCPUs (AMD EPYC).", "Together these used 2.2 vCPU-hours."]}}